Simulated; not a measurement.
{"formula": "Na2B4O7", "space_group": "P-1", "property": "relaxed structure and ground state", "method": {"name": "HSEsol", "program": "dft", "in_general": "The crystal is relaxed with density functional theory in a plane-wave PAW code, using HSEsol, a hybrid of PBEsol with a quarter of exact exchange at short range, with spin. DFT starts from a learned potential's guess (PET-MAD or PET-OMat) where that lies near the starting structure, and from the starting structure too where the guess goes far. A few collinear magnetic orders are tried wherever a moment survives, and the relaxation keeps the starting symmetry unless such an order lowers it. All this is at 0 K, for perfectly ordered crystals, without zero-point energy, spin–orbit coupling, a Hubbard U or long-range dispersion forces. Here r²SCAN relaxes each crystal first and searches its magnetic orders. HSEsol then relaxes it again on a coarser k-mesh, and its energy is corrected to the usual mesh by the change that r²SCAN shows between the two. In HSE06, where we tested it, that leaves an error of about 2 meV per atom in an insulator, and up to 20 in a metal. Where both functionals give a crystal no moments and a gap of over 0.15 eV, and r²SCAN shows that the coarser mesh displaces its structure, that is corrected in the same way.", "caveats": ["HSEsol keeps HSE06's screening length, which HSE06's authors chose partly by its agreement with 13 solids' measured band gaps, and this crystal may have been among them."]}, "structure": {"cell": {"a": 6.499, "b": 8.611, "c": 10.437, "alpha": 93.17, "beta": 94.54, "gamma": 90.64}, "sites": [["Na", "2i", 0.0262, 0.042, 0.2697], ["Na", "2i", 0.0582, 0.5826, 0.6434], ["Na", "2i", 0.326, 0.1583, 0.481], ["Na", "2i", 0.3916, 0.3675, 0.8874], ["B", "2i", 0.1093, 0.3183, 0.0771], ["B", "2i", 0.1534, 0.7459, 0.0908], ["B", "2i", 0.1684, 0.7782, 0.4734], ["B", "2i", 0.2503, 0.7394, 0.8684], ["B", "2i", 0.3399, 0.558, 0.3643], ["B", "2i", 0.3788, 0.8172, 0.2987], ["B", "2i", 0.4284, 0.324, 0.2288], ["B", "2i", 0.4495, 0.9453, 0.779], ["O", "2i", 0.0231, 0.8194, 0.5468], ["O", "2i", 0.0279, 0.7064, 0.8357], ["O", "2i", 0.0507, 0.2959, 0.9467], ["O", "2i", 0.1888, 0.8101, 0.2117], ["O", "2i", 0.1911, 0.6147, 0.442], ["O", "2i", 0.2838, 0.9013, 0.8399], ["O", "2i", 0.3003, 0.7233, 0.0076], ["O", "2i", 0.3062, 0.3625, 0.1094], ["O", "2i", 0.3121, 0.8754, 0.424], ["O", "2i", 0.3483, 0.4027, 0.3434], ["O", "2i", 0.361, 0.6347, 0.7879], ["O", "2i", 0.4001, 0.1568, 0.2513], ["O", "2i", 0.4543, 0.0945, 0.7428], ["O", "2i", 0.4608, 0.6596, 0.3091]], "relaxed_in": "HSEsol", "starting_structure": "a measured one from the Crystallography Open Database", "before_relaxation": {"space_group": "P-1", "cell": {"a": 6.549, "b": 8.626, "c": 10.491, "alpha": 93.25, "beta": 94.87, "gamma": 90.84}, "sites": [["Na", "2i", 0.0229, 0.0362, 0.2725], ["Na", "2i", 0.0608, 0.5781, 0.6437], ["Na", "2i", 0.3247, 0.1606, 0.4823], ["Na", "2i", 0.3898, 0.367, 0.8875], ["B", "2i", 0.1079, 0.3192, 0.0778], ["B", "2i", 0.1555, 0.7444, 0.0909], ["B", "2i", 0.1715, 0.7778, 0.4741], ["B", "2i", 0.2507, 0.7399, 0.8685], ["B", "2i", 0.3445, 0.556, 0.3666], ["B", "2i", 0.3817, 0.8155, 0.2994], ["B", "2i", 0.4291, 0.3227, 0.2288], ["B", "2i", 0.4489, 0.9466, 0.7797], ["O", "2i", 0.0253, 0.8189, 0.5449], ["O", "2i", 0.0281, 0.7053, 0.8351], ["O", "2i", 0.049, 0.2966, 0.9473], ["O", "2i", 0.1913, 0.8067, 0.2124], ["O", "2i", 0.1965, 0.6127, 0.4443], ["O", "2i", 0.284, 0.9026, 0.8408], ["O", "2i", 0.3016, 0.7226, 0.008], ["O", "2i", 0.3049, 0.3636, 0.1101], ["O", "2i", 0.3144, 0.8756, 0.4243], ["O", "2i", 0.3513, 0.4007, 0.345], ["O", "2i", 0.3607, 0.6348, 0.7879], ["O", "2i", 0.4005, 0.1544, 0.2497], ["O", "2i", 0.4516, 0.096, 0.7425], ["O", "2i", 0.4653, 0.6584, 0.3116]]}}, "values": {"volume_Å3_per_atom": 11.18, "density_g_per_cm3": 2.3, "formation_energy_eV_per_atom": -2.51, "band_gap_eV": 6.41, "least_direct_gap_eV": 6.47, "magnetic_order": "none"}, "measured": ["Measured at 298 K: a = 6.549 Å, b = 8.626 Å, c = 10.491 Å, α = 93.25°, β = 94.87° and γ = 90.84° (Nishiyasu and Kyono, Journal of Mineralogical and Petrological Sciences, 2023; COD 1570775). The relaxed volume is 1.4% smaller. In the measured cell, the relaxed fractional coordinates put every atom within 0.07 Å of its measured place."], "notes_on_the_results": {"notes": ["Relaxed Na₂B₄O₇: space group P-1, 52 atoms in the primitive cell, 11.18 Å³ per atom, 2.30 g/cm³", "Neighbours: Na1 has 6 O at 2.25 to 2.82 Å [1 more O at 3.31 Å]. Na2 has 6 O at 2.24 to 2.66 Å. Na3 has 7 O at 2.28 to 2.88 Å. Na4 has 7 O at 2.33 to 3.02 Å [2 more O at 3.32 to 3.35 Å]. B1, B2, B3, B5 and B8 have 3 O at 1.30 to 1.44 Å. B4, B6 and B7 have 4 O at 1.43 to 1.48 Å. O1 has 1 B at 1.30 Å and 3 Na (1 at 2.25, 1 at 2.28 and 1 at 2.33 Å). O2, O5, O11 and O12 have 2 B at 1.35 to 1.48 Å (117 to 124° apart) and 2 Na at 2.24 to 2.64 Å. O3, O4, O6 and O7 have 2 B at 1.35 to 1.48 Å (118 to 130° apart) and 1 Na at 2.31 to 2.43 Å. O8 and O14 have 2 B at 1.34 to 1.48 Å (116 to 125° apart) and 2 Na (1 at 2.33 to 2.43 and 1 at 2.88 to 3.02 Å). O9 has 2 B at 1.39 and 1.47 Å (114° apart) and 3 Na (1 at 2.47, 1 at 2.51 and 1 at 2.82 Å). O10 and O13 have 2 B at 1.34 to 1.48 Å (124 to 130° apart) and 2 Na at 2.62 to 2.88 Å. The shortest Na–B distance is 2.65 Å and Na–Na 2.95 Å.", "Formation energy: −2.510 eV per atom, from bcc Na (space group Im-3m), α-rhombohedral B (space group R-3m) and O₂ molecules.", "Magnetism: no moments.", "r²SCAN had relaxed the crystal to 11.23 Å³ per atom.", "Band gap (HSEsol): 6.41 eV, indirect, from the zone-boundary point k = (0, 0.5, −0.5) to Γ. The least direct gap is 6.47 eV, at Γ. On this structure r²SCAN's gap is 5.25 eV, and its least direct gap is 5.31 eV. Here k is in the reciprocal axes of the conventional cell."]}, "run_times": {"this_calculation": ["The learned potential PET-MAD, first guess at the structure, which DFT may not use (52 atoms): 20 s on 4 vCPUs (Intel Xeon).", "r²SCAN single point, 3 runs (52 atoms): from 16 s (72 k-points) to 24 s (18 k-points, spin-polarised) on 16 vCPUs, summing to 57 s.", "r²SCAN single point (52 atoms, 6 k-points): 16 s on 4 vCPUs (Intel Xeon).", "r²SCAN relaxation (52 atoms, 18 k-points, 6 steps): 11 s on 16 vCPUs (AMD EPYC).", "HSEsol relaxation (52 atoms, 6 k-points, 9 steps): 22 min on 16 vCPUs (AMD EPYC).", "r²SCAN single point with band energies, 2 runs (52 atoms, 18 k-points): 10 s (bands at 29 k-points) and 17 s (bands at 72 k-points) on 16 vCPUs (AMD EPYC).", "HSEsol single point with band energies (52 atoms, 12 k-points, bands at 1 k-point): 5.0 min on 16 vCPUs (Intel Xeon).", "Together these used 7.8 vCPU-hours."]}}